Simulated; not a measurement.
{"material": "amorphous SiO₂/largely crystalline HfO₂ with an oxide layer of 50% Ce and 50% Ge", "family": "dipole layers between amorphous silica and largely crystalline hafnia", "design": {"dopant": "Ge", "codopant": "Ce", "share": 50}, "added_cations_1e14_per_cm2": {"Ce": 3.63, "Ge": 3.63}, "method": "Learned potentials made this structure. NEP89 quenched the two films, and PET-MAD relaxed them, and then, with every mass set to 25 u, melted the middle of the stack at 5000 K, held it at 3200 K for 4.5 ps, cooled it to 1400 K in 9 ps and then to 100 K, and relaxed it. r²SCAN at 500 eV (PAW, Γ point, dipole correction) then relaxed it for up to 12 steps, towards 0.12 eV/Å. Atoms tagged 0 stayed where the potentials put them, and those tagged 2 moved as one body. The undoped stacks' and crystalline oxides' values were calculated beforehand in the DFT code, with the same PAW files. A threshold shift is the vacuum step of a blank, which is the same stack with a layer of HfO₂, less this stack's.", "check_against_measurements": "This method missed its check: for six elements, differences between mean shifts were 0.32 V off, where 0.25 was allowed and predicting no change gives 0.44. That supports a large change's direction, and not its size. The other quantities are unchecked. No measured shift was compared for Ce. No measured shift was compared for Ge.", "limits": "There is no silicon channel, gate metal or fixed charge, and the layer was put at the interface by hand. The potentials have no explicit long-range electrostatics. PET-MAD's energies favour large dipoles more than r²SCAN's do, so it probably exaggerates differences between layers. The slab's free faces can set its gap. The melt's height is fixed by an assumed volume for each oxide, which the added thickness mostly repeats.", "note": "This is one small glass. Its step scatters from glass to glass by 0.6 to 1.2 V, depending on the layer, so only the mean of many is a prediction. A state's shares are as the DFT code divides it among the atoms, and another division would give other shares.", "zero_of_the_shifts": "The blank only adds HfO₂ to HfO₂, which should shift nothing, yet its vacuum step lies 0.26 ± 0.05 V from that of the stack with no layer, for an unknown cause. So the zero of these shifts is unsure by about that much, and those from the blank were mostly more negative than the measured ones.", "threshold_shift_of_all_cells_V": {"mean": -0.392, "standard_error": 0.061, "cells": 122, "mean_from_the_stack_with_no_layer": -0.126}, "r2SCAN": {"vacuum_step_hafnia_less_silica_eV": -0.512, "slab_gap_eV": 0.678, "highest_filled_state_shares": {"O": 0.95, "Si": 0.0, "Hf": 0.05, "Ce": 0.0, "Ge": 0.0}, "lowest_empty_state_shares": {"O": 0.03, "Si": 0.0, "Hf": 0.0, "Ce": 0.97, "Ge": 0.0}, "threshold_shift_V": -0.659, "largest_force_left_eV_per_angstrom": 0.239, "dopants": {"Ce": {"effective_coordination_number": 4.77, "oxygen_bond_angstrom": 2.254, "share_of_its_oxygens_on_Si": 0.31, "share_of_its_oxygens_on_Hf": 0.62}, "Ge": {"effective_coordination_number": 4.1, "oxygen_bond_angstrom": 1.765, "share_of_its_oxygens_on_Si": 0.47, "share_of_its_oxygens_on_Hf": 0.4}}, "Si_O_Si_bridges": 41, "oxygens_on_one_Si": 14, "O_O_bonds": 0}, "structure_from_the_learned_potentials": {"cell_angstrom": [10.5, 10.5, 29.0], "elements": "O O O O O Si Si O O O O O O O Si O O Si O O O Si Si Si Si O O Si O O O Si O Si O O O O O O O Si O O O Si O Si O O Si Si O O Si O Si O O Si Si O O O Si O Si O O Si O Si Hf Hf Hf Hf Hf O O O O Hf O O Hf O Hf Hf Hf O O O O Hf O Hf O O O O O O O O O O O O O O O Hf Hf O Hf O Hf O O O Hf O Hf O O O O Hf O Hf O Hf Hf Hf O O O O O O O O O Hf O O Ce O O O Ge O O O Ce O Ge O O Ce O Ge Ge O O O O Ce", "tags": "111011110011111000011110100010110000011011011000010000010010110001100001212121212122212122111222111222212211211212212212111122111111212212212211111111111111111111111111", "positions_angstrom": [[2.34, 10.082, 14.534], [9.828, 10.048, 14.151], [2.107, 4.383, 9.897], [6.349, 4.383, 5.64], [6.997, 8.856, 9.313], [3.392, 7.34, 11.754], [3.41, 3.704, 10.613], [4.921, 6.964, 11.25], [3.03, 7.819, 5.993], [0.044, 4.913, 8.371], [10.33, 0.341, 9.75], [8.462, 2.747, 11.958], [8.094, 9.871, 11.656], [6.82, 4.9, 11.35], [3.808, 9.561, 13.982], [4.617, 9.996, 6.161], [5.6, 1.878, 5.647], [1.66, 4.864, 8.427], [2.139, 3.711, 7.395], [4.589, 4.716, 10.147], [7.752, 7.287, 11.335], [7.007, 3.238, 11.414], [2.495, 9.099, 9.298], [7.954, 4.515, 5.905], [5.716, 5.808, 10.42], [3.749, 8.804, 8.342], [10.024, 2.492, 7.326], [2.183, 3.877, 5.774], [6.503, 2.63, 9.999], [4.959, 3.397, 7.72], [2.598, 8.038, 10.518], [9.924, 3.17, 11.284], [3.728, 3.622, 5.344], [8.817, 10.15, 6.041], [9.662, 0.844, 5.309], [1.021, 2.878, 5.179], [1.15, 9.013, 8.339], [3.198, 3.566, 12.209], [6.359, 6.351, 9.058], [2.187, 6.271, 7.832], [0.039, 4.383, 12.132], [0.567, 2.136, 15.747], [5.723, 0.973, 8.119], [9.491, 8.459, 9.799], [2.389, 0.104, 9.957], [6.803, 7.678, 8.192], [1.872, 5.429, 5.366], [10.202, 9.527, 8.823], [5.679, 7.827, 7.023], [4.576, 0.17, 13.03], [5.149, 3.364, 6.092], [10.038, 2.383, 5.698], [9.385, 9.998, 7.542], [8.171, 4.303, 7.52], [5.798, 0.552, 6.537], [3.931, 2.328, 9.87], [9.48, 3.697, 8.268], [8.848, 3.365, 5.159], [0.71, 2.146, 11.201], [4.233, 8.568, 6.828], [8.063, 8.638, 10.555], [9.288, 3.301, 9.793], [7.244, 10.468, 6.158], [8.555, 5.945, 5.388], [9.135, 7.288, 6.108], [2.46, 6.177, 12.369], [5.274, 2.331, 8.928], [8.223, 7.359, 7.466], [0.26, 7.228, 6.285], [1.817, 6.752, 6.321], [8.934, 8.699, 5.306], [1.056, 0.633, 10.745], [0.961, 1.366, 23.405], [7.74, 1.331, 19.711], [3.555, 3.116, 22.32], [8.979, 4.651, 15.775], [8.804, 6.616, 22.297], [3.592, 3.22, 20.169], [2.439, 4.865, 22.025], [3.514, 4.905, 15.073], [7.684, 4.867, 22.012], [5.208, 4.135, 14.485], [4.926, 3.12, 23.794], [7.368, 10.111, 23.83], [6.22, 1.365, 23.416], [2.083, 7.799, 16.298], [3.556, 6.618, 22.318], [6.656, 3.306, 17.648], [8.802, 10.116, 22.296], [2.113, 3.114, 23.841], [3.609, 8.327, 13.0], [6.704, 4.244, 15.846], [6.406, 5.259, 18.534], [6.221, 4.866, 23.414], [10.17, 3.116, 23.772], [0.965, 4.864, 23.407], [0.766, 0.666, 16.384], [8.865, 10.202, 20.184], [9.604, 2.793, 15.611], [4.966, 1.372, 21.835], [4.966, 8.366, 21.833], [7.369, 6.616, 23.828], [2.111, 6.617, 23.834], [7.476, 1.475, 17.705], [7.685, 8.366, 22.009], [10.213, 1.37, 21.815], [6.204, 2.718, 19.717], [0.692, 5.473, 18.091], [10.213, 8.37, 21.817], [8.792, 3.001, 20.206], [5.054, 2.138, 14.997], [6.222, 8.364, 23.412], [9.865, 4.595, 19.486], [7.369, 3.117, 23.83], [0.965, 8.367, 23.405], [0.93, 3.432, 19.499], [3.554, 10.119, 22.317], [4.925, 10.119, 23.789], [8.209, 9.25, 17.529], [2.11, 10.117, 23.838], [4.504, 1.417, 19.407], [9.119, 6.531, 20.036], [0.374, 6.941, 16.926], [4.136, 8.417, 17.996], [10.172, 6.617, 23.771], [4.925, 6.618, 23.793], [2.605, 1.44, 18.405], [7.342, 6.52, 13.131], [6.159, 10.442, 19.552], [4.752, 4.827, 19.664], [1.6, 3.207, 16.358], [2.334, 3.548, 18.184], [8.802, 3.117, 22.297], [9.093, 8.454, 19.303], [2.437, 1.369, 22.022], [10.213, 4.865, 21.819], [3.693, 10.099, 20.157], [2.44, 8.37, 22.024], [4.963, 4.871, 21.834], [4.69, 0.458, 17.488], [10.169, 10.122, 23.771], [7.684, 1.366, 22.019], [8.374, 5.152, 13.958], [5.017, 8.584, 19.789], [6.006, 2.791, 12.682], [8.73, 6.556, 16.996], [2.551, 10.142, 17.254], [0.205, 5.635, 15.3], [1.092, 10.264, 12.109], [7.718, 8.253, 14.036], [0.893, 0.227, 13.766], [7.195, 0.466, 14.188], [4.645, 3.166, 17.887], [4.224, 6.688, 20.221], [1.668, 4.616, 13.523], [4.539, 9.191, 15.363], [7.145, 6.682, 17.777], [8.627, 4.108, 17.821], [1.001, 1.95, 14.119], [6.43, 9.886, 16.924], [6.117, 7.272, 16.515], [8.263, 9.769, 13.416], [5.729, 1.286, 13.679], [3.446, 5.344, 18.133], [5.606, 5.894, 13.705], [6.92, 7.831, 19.117], [0.244, 8.458, 18.27], [3.951, 6.819, 16.452]]}, "structure_after_r2SCAN": {"cell_angstrom": [10.5, 10.5, 29.0], "elements": "O O O O O Si Si O O O O O O O Si O O Si O O O Si Si Si Si O O Si O O O Si O Si O O O O O O O Si O O O Si O Si O O Si Si O O Si O Si O O Si Si O O O Si O Si O O Si O Si Hf Hf Hf Hf Hf O O O O Hf O O Hf O Hf Hf Hf O O O O Hf O Hf O O O O O O O O O O O O O O O Hf Hf O Hf O Hf O O O Hf O Hf O O O O Hf O Hf O Hf Hf Hf O O O O O O O O O Hf O O Ce O O O Ge O O O Ce O Ge O O Ce O Ge Ge O O O O Ce", "tags": "111011110011111000011110100010110000011011011000010000010010110001100001212121212122212122111222111222212211211212212212111122111111212212212211111111111111111111111111", "positions_angstrom": [[2.33, 10.172, 14.509], [9.786, 9.716, 13.947], [2.085, 4.37, 9.913], [6.349, 4.383, 5.64], [6.961, 8.886, 9.269], [3.307, 7.346, 11.707], [3.445, 3.76, 10.581], [4.89, 6.923, 11.291], [3.03, 7.819, 5.993], [0.044, 4.913, 8.371], [10.354, 0.324, 9.764], [8.445, 2.745, 11.931], [8.002, 9.933, 11.592], [6.662, 4.884, 11.347], [3.742, 9.669, 13.826], [4.617, 9.996, 6.161], [5.6, 1.878, 5.647], [1.66, 4.864, 8.427], [2.139, 3.711, 7.395], [4.518, 4.798, 9.944], [7.62, 7.359, 11.331], [7.0, 3.243, 11.374], [2.485, 9.075, 9.291], [7.954, 4.515, 5.905], [5.664, 5.812, 10.359], [3.749, 8.804, 8.342], [10.024, 2.492, 7.326], [2.183, 3.877, 5.774], [6.522, 2.663, 9.943], [4.959, 3.397, 7.72], [2.54, 7.896, 10.395], [9.907, 3.133, 11.233], [3.728, 3.622, 5.344], [8.817, 10.15, 6.041], [9.662, 0.844, 5.309], [1.021, 2.878, 5.179], [1.15, 9.013, 8.339], [3.458, 3.748, 12.216], [6.377, 6.357, 9.048], [2.187, 6.271, 7.832], [-0.066, 4.441, 11.994], [0.136, 2.179, 15.376], [5.723, 0.973, 8.119], [9.45, 8.47, 9.793], [2.408, 0.052, 9.997], [6.803, 7.678, 8.192], [1.872, 5.429, 5.366], [10.202, 9.527, 8.823], [5.679, 7.827, 7.023], [4.548, 0.358, 13.033], [5.149, 3.364, 6.092], [10.038, 2.383, 5.698], [9.385, 9.998, 7.542], [8.171, 4.303, 7.52], [5.798, 0.552, 6.537], [3.952, 2.352, 9.894], [9.48, 3.697, 8.268], [8.848, 3.365, 5.159], [0.739, 2.18, 11.118], [4.233, 8.568, 6.828], [8.012, 8.675, 10.524], [9.245, 3.252, 9.76], [7.244, 10.468, 6.158], [8.555, 5.945, 5.388], [9.135, 7.288, 6.108], [2.392, 6.254, 12.445], [5.276, 2.332, 8.92], [8.223, 7.359, 7.466], [0.26, 7.228, 6.285], [1.817, 6.752, 6.321], [8.934, 8.699, 5.306], [1.072, 0.622, 10.775], [0.425, 1.322, 22.998], [7.264, 1.311, 19.278], [3.02, 3.072, 21.913], [8.508, 4.654, 15.487], [8.268, 6.572, 21.89], [3.091, 3.205, 19.765], [1.903, 4.82, 21.618], [3.153, 4.686, 14.864], [7.148, 4.822, 21.605], [4.776, 4.13, 13.93], [4.39, 3.076, 23.387], [6.832, 10.066, 23.423], [5.684, 1.32, 23.009], [1.843, 7.6, 15.924], [3.02, 6.573, 21.91], [6.057, 3.16, 17.028], [8.266, 10.071, 21.889], [1.577, 3.069, 23.434], [3.508, 8.568, 12.709], [6.399, 4.343, 15.411], [5.919, 5.173, 18.047], [5.685, 4.821, 23.007], [9.635, 3.071, 23.365], [0.429, 4.819, 23.0], [0.392, 0.636, 15.843], [8.375, 10.169, 19.786], [9.174, 2.813, 15.195], [4.43, 1.328, 21.428], [4.43, 8.322, 21.426], [6.834, 6.572, 23.421], [1.575, 6.572, 23.427], [6.986, 1.378, 17.27], [7.149, 8.321, 21.602], [9.677, 1.325, 21.408], [5.716, 2.66, 19.259], [0.372, 5.379, 17.82], [9.678, 8.326, 21.41], [8.267, 2.972, 19.822], [5.113, 2.26, 15.026], [5.686, 8.319, 23.005], [9.375, 4.502, 19.109], [6.833, 3.073, 23.423], [0.429, 8.323, 22.998], [0.391, 3.287, 19.144], [3.018, 10.075, 21.91], [4.389, 10.075, 23.382], [7.988, 9.194, 17.233], [1.574, 10.072, 23.431], [4.025, 1.38, 19.041], [8.615, 6.475, 19.589], [0.121, 6.866, 16.656], [3.848, 8.339, 17.594], [9.636, 6.573, 23.364], [4.389, 6.573, 23.386], [2.079, 1.396, 18.072], [6.864, 6.73, 13.067], [5.695, 10.394, 19.171], [4.349, 4.757, 19.274], [1.12, 3.237, 16.061], [1.839, 3.569, 17.896], [8.266, 3.072, 21.89], [8.817, 8.436, 18.977], [1.902, 1.324, 21.615], [9.677, 4.82, 21.412], [3.191, 10.004, 19.688], [1.904, 8.325, 21.617], [4.428, 4.826, 21.427], [4.167, 0.383, 17.154], [9.633, 10.077, 23.364], [7.148, 1.321, 21.612], [8.055, 5.438, 13.711], [4.618, 8.516, 19.427], [5.995, 2.738, 12.594], [8.476, 6.506, 16.745], [2.181, 10.035, 17.143], [-0.109, 5.59, 15.024], [1.099, 10.31, 12.154], [7.363, 8.392, 13.996], [0.756, 0.205, 13.84], [7.256, 0.55, 14.164], [4.11, 3.098, 17.502], [3.813, 6.63, 19.809], [1.339, 4.728, 13.536], [4.568, 9.071, 15.05], [6.88, 6.572, 17.551], [8.136, 4.029, 17.45], [0.689, 2.007, 13.805], [6.119, 9.71, 16.669], [5.933, 7.236, 16.24], [8.174, 9.762, 13.344], [5.787, 1.349, 13.717], [3.05, 5.324, 17.741], [5.127, 6.034, 13.78], [6.526, 7.828, 18.767], [0.034, 8.424, 17.972], [3.786, 6.707, 16.086]]}, "run_times": ["melt and quench of 2 cells with the learned potential PET-MAD, 64 runs (168 atoms): 2,917 to 5,629 s each on 4 vCPUs (AMD EPYC, Intel Xeon).", "r²SCAN relaxation, 128 runs (168 atoms): 474 to 12,619 s each on 16 vCPUs (AMD EPYC, Intel Xeon).", "HSE06 single point, 4 runs (168 atoms): 518 to 1,249 s each on 16 vCPUs (AMD EPYC, Intel Xeon)."]}